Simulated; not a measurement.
{"material": "amorphous Si₅₃B₄₇ oxynitride with 35% N", "family": "silicate glasses and oxynitrides", "design": {"base": "Si", "second": "B", "second_percent": 47, "third": null, "third_percent": 0, "fourth": null, "fourth_percent": 0, "nitrogen": 35}, "nominal_atomic_percent": {"B": 18.78, "N": 21.01, "O": 39.02, "Si": 21.18}, "method": "One cell of this glass, which learned potentials quenched from the melt and DFT then relaxed. One cell's values scatter about the glass's. Springs kept the hot anions from pairing. So fast a quench leaves more disorder than a real glass has, and the composition may really crystallise or unmix. VASP then calculated the cells in r²SCAN+rVV10 at one k-point, without spin. A cell counts as relaxed if no force is over 0.15 eV/Å. A learned potential proposes how the ions follow a strain or a field, and directions in which it slides are pinned. That can leave one cell's modulus a fifth too high. The moduli are Voigt's averages, an upper bound. Neighbours are counted within 1.32 times the cation's usual distance to its three nearest anions, and their means are over the cations. The mean bond length averages each kind of bond's median. The formation energy is from the elements' crystals and molecules, whose runs had their own cutoff and k-meshes, with no correction. The electrons' responses are plain r²SCAN's. The spectrum is of independent electrons on a finer mesh, with the empty bands raised by HSE06's shift. Tauc's line is fitted where α is 30,000 to 200,000 per cm, and no gap is given where it ends well below the cells' lowest transitions. The index is at 633 nm, from ε∞ in a finite field, with that spectrum's dispersion.", "check_against_measurements": {"summary": "Against measurements on dense films and bulk glasses of oxides and oxynitrides, this method's mean error, and its root-mean-square error in a change, were: density 1% low and 5% (45 cases); Young's modulus 18% low and 21% (29 cases); index 1% high and 3% (34 cases); dielectric constant κ 3% low and 37% (76 cases); Tauc gap 13% low and 23% (31 cases, and 1 with no value). Over amorphous materials of all sorts, they were 1% high and 2% for 50 bond lengths, and 1% high and 13% for 53 coordination numbers. No formation energy or thermal conductivity was compared.", "properties": {"density": {"bar": "met", "least_change_taken_as_resolved": "12%"}, "Young's modulus": {"bar": "missed, with an error in a change of 21% (23% among films), against a bar of 11% and 64% for predicting no change", "least_change_taken_as_resolved": "26%"}, "refractive index": {"bar": "missed, with an error in a change of 4.1% among films, against a bar of 3.5% and 19% for predicting no change", "least_change_taken_as_resolved": "7%"}, "dielectric constant κ": {"bar": "missed, with an error in a change of 37% (45% among films), against a bar of 15% and 90% for predicting no change", "least_change_taken_as_resolved": "57%"}, "Tauc gap": {"bar": "missed, with an error in a change of 23%, against a bar of 9% and 39% for predicting no change", "least_change_taken_as_resolved": "26%"}, "mean bond length": {"bar": "missed, with an error in a change of 2.7% among films, against a bar of 2% and 22% for predicting no change", "least_change_taken_as_resolved": "4%"}, "mean coordination number": {"bar": "missed, with an error in a change of 13% (15% among films), against a bar of 10% and 69% for predicting no change", "least_change_taken_as_resolved": "17%"}}}, "caution": "Some of these results are doubtful; see the notes after them.", "atoms_in_the_cell": {"B": 19, "N": 21, "O": 39, "Si": 21}, "density_g_per_cm3": 2.47, "youngs_modulus_gpa": 107.338, "mean_coordination": 3.55, "mean_bond_length_angstrom": 1.568, "formation_energy_ev_per_atom": -2.069, "static_dielectric_constant": 5.103, "refractive_index": 1.68, "tauc_gap_ev": 5.387, "bulk_modulus_gpa": 75.795, "shear_modulus_gpa": 42.46, "electronic_dielectric_constant": 2.772, "hse06_gap_between_levels_at_gamma_ev": 4.892, "failures": [], "structure_from_the_learned_potential": {"cubic_cell_side_angstrom": 10.508, "positions_angstrom": {"B": [[9.683, 2.809, 9.769], [1.672, 3.588, 1.928], [8.406, 4.025, 0.663], [7.204, 6.998, 0.17], [9.705, 6.774, 0.486], [9.852, 4.645, 2.706], [2.946, 5.532, 1.093], [3.669, 6.903, 3.208], [5.667, 7.302, 8.821], [5.066, 6.149, 5.163], [5.991, 0.814, 8.686], [7.544, 3.443, 2.853], [3.101, 5.674, 9.24], [4.092, 2.318, 5.139], [7.302, 1.169, 1.938], [6.871, 9.343, 2.047], [8.863, 10.07, 0.904], [6.164, 3.018, 0.837], [9.394, 5.532, 7.029]], "N": [[6.672, 0.118, 2.638], [4.381, 7.118, 5.993], [2.808, 8.912, 6.652], [0.38, 8.458, 8.012], [5.929, 5.065, 5.705], [7.822, 2.916, 4.296], [0.917, 0.271, 8.28], [0.423, 6.991, 10.252], [5.442, 2.132, 5.507], [5.039, 9.838, 4.917], [10.109, 9.673, 0.206], [6.693, 7.926, 9.61], [8.63, 4.133, 2.077], [9.966, 7.389, 1.787], [2.399, 6.474, 8.225], [3.135, 8.161, 3.745], [4.94, 6.382, 3.716], [6.727, 2.468, 2.039], [2.585, 4.128, 0.95], [7.12, 3.732, 0.013], [6.004, 10.358, 7.613]], "O": [[3.296, 6.239, 10.485], [9.51, 4.038, 10.339], [7.955, 9.05, 1.269], [7.511, 0.433, 5.52], [0.933, 3.181, 4.945], [4.531, 7.987, 8.584], [0.356, 2.202, 9.993], [9.52, 1.913, 6.185], [10.279, 5.814, 7.997], [6.409, 0.184, 9.858], [8.212, 6.246, 6.862], [9.464, 0.598, 3.921], [3.019, 1.416, 5.076], [4.865, 2.834, 0.444], [6.44, 4.469, 3.255], [9.825, 5.604, 3.704], [7.377, 4.027, 7.688], [3.746, 10.412, 2.534], [8.48, 0.844, 1.201], [0.561, 4.283, 2.235], [5.969, 2.163, 8.568], [1.138, 10.018, 3.218], [1.068, 2.905, 7.564], [5.86, 6.074, 8.246], [3.56, 4.412, 9.025], [0.545, 10.033, 5.726], [2.048, 8.751, 1.24], [8.577, 9.763, 8.57], [7.655, 6.934, 3.39], [6.392, 6.417, 1.165], [5.748, 8.61, 2.374], [8.696, 2.239, 9.0], [2.82, 2.014, 9.464], [8.466, 6.481, 0.001], [9.717, 8.381, 4.202], [1.997, 2.461, 2.664], [3.636, 3.513, 4.557], [2.956, 6.203, 2.282], [9.67, 4.458, 6.259]], "Si": [[3.484, 7.509, 7.422], [2.245, 2.634, 4.244], [1.292, 9.573, 7.073], [8.564, 1.51, 4.939], [10.428, 9.847, 4.271], [5.964, 0.419, 5.948], [7.272, 3.063, 8.955], [3.841, 8.621, 5.273], [5.177, 9.987, 3.196], [9.28, 7.093, 3.306], [6.825, 5.422, 7.12], [6.341, 3.588, 4.852], [1.35, 1.826, 8.771], [7.015, 9.48, 8.895], [6.372, 6.129, 2.8], [10.173, 9.734, 8.974], [3.491, 3.289, 10.233], [0.755, 6.926, 8.591], [0.061, 3.127, 6.31], [0.542, 8.336, 0.835], [2.502, 9.358, 2.672]]}}, "structure_relaxed_by_dft": {"cubic_cell_side_angstrom": 10.482, "positions_angstrom": {"B": [[9.681, 2.808, 9.77], [1.651, 3.582, 1.908], [8.404, 4.055, 0.672], [7.196, 6.947, 0.167], [9.704, 6.741, 0.501], [9.825, 4.651, 2.722], [2.927, 5.522, 1.067], [3.647, 6.892, 3.188], [5.635, 7.272, 8.816], [5.039, 6.125, 5.134], [5.967, 0.807, 8.693], [7.526, 3.438, 2.847], [3.095, 5.65, 9.194], [4.083, 2.292, 5.135], [7.299, 1.161, 1.926], [6.861, 9.314, 2.022], [8.866, 10.044, 0.893], [6.159, 3.034, 0.832], [9.338, 5.536, 7.023]], "N": [[6.676, 0.111, 2.632], [4.355, 7.095, 5.966], [2.807, 8.901, 6.633], [0.387, 8.446, 7.993], [5.888, 5.041, 5.69], [7.801, 2.91, 4.297], [0.913, 0.285, 8.249], [0.449, 6.959, 10.24], [5.429, 2.106, 5.502], [5.048, 9.804, 4.904], [10.112, 9.647, 0.203], [6.675, 7.879, 9.591], [8.598, 4.165, 2.089], [9.962, 7.375, 1.796], [2.374, 6.442, 8.184], [3.123, 8.154, 3.724], [4.914, 6.365, 3.693], [6.716, 2.456, 2.026], [2.545, 4.123, 0.913], [7.114, 3.761, 0.013], [5.988, 10.332, 7.613]], "O": [[3.319, 6.215, 10.435], [9.524, 4.036, 10.341], [7.944, 9.022, 1.241], [7.511, 0.423, 5.519], [0.934, 3.174, 4.935], [4.504, 7.961, 8.564], [0.374, 2.18, 9.993], [9.503, 1.92, 6.199], [10.179, 5.82, 8.031], [6.369, 0.167, 9.871], [8.15, 6.237, 6.836], [9.459, 0.63, 3.909], [2.994, 1.392, 5.054], [4.858, 2.854, 0.445], [6.41, 4.45, 3.251], [9.813, 5.618, 3.725], [7.352, 3.998, 7.648], [3.748, 10.411, 2.526], [8.478, 0.844, 1.186], [0.557, 4.277, 2.256], [5.953, 2.156, 8.582], [1.119, 9.979, 3.166], [1.069, 2.931, 7.57], [5.82, 6.037, 8.238], [3.555, 4.387, 8.977], [0.57, 10.024, 5.693], [2.088, 8.733, 1.205], [8.55, 9.748, 8.58], [7.626, 6.916, 3.355], [6.363, 6.366, 1.142], [5.722, 8.583, 2.337], [8.685, 2.246, 8.998], [2.833, 1.99, 9.435], [8.462, 6.438, 0.03], [9.666, 8.386, 4.209], [1.993, 2.448, 2.641], [3.629, 3.494, 4.539], [2.935, 6.191, 2.26], [9.671, 4.482, 6.244]], "Si": [[3.461, 7.485, 7.395], [2.238, 2.622, 4.219], [1.294, 9.563, 7.051], [8.553, 1.516, 4.943], [10.405, 9.84, 4.25], [5.964, 0.407, 5.946], [7.257, 3.065, 8.943], [3.835, 8.606, 5.253], [5.18, 9.96, 3.183], [9.251, 7.094, 3.307], [6.775, 5.395, 7.101], [6.311, 3.57, 4.836], [1.354, 1.826, 8.755], [6.986, 9.443, 8.898], [6.339, 6.103, 2.777], [10.153, 9.72, 8.95], [3.484, 3.279, 10.199], [0.74, 6.903, 8.574], [0.068, 3.139, 6.304], [0.569, 8.309, 0.833], [2.508, 9.348, 2.643]]}}, "notes_on_the_results": {"known_limit": "Over the 6 cells of amorphous Si₅₃B₄₇ oxynitride with 35% N, 10 of the 113 B atoms have only two neighbours. The learned potential's fast quench often leaves such atoms, so boron's coordination here, and the properties that depend on it, needn't be a real glass's."}, "run_times": ["melt and quench on the learned potential PET-MAD-S 1.6 (with VASP's single points, to correct its pressure), 6 runs (98 to 100 atoms): 5,910 to 6,148 s each on 4 vCPUs (AMD EPYC).", "r²SCAN+rVV10 relaxation in VASP, 6 runs (98 to 100 atoms): 202 to 415 s each on 16 vCPUs (AMD EPYC, Intel Xeon).", "r²SCAN response to a field in VASP, 4 runs (100 atoms): 627 to 1,106 s each on 16 vCPUs (AMD EPYC, Intel Xeon).", "r²SCAN+rVV10 force constants in VASP, 4 runs (100 atoms): 457 to 630 s each on 16 vCPUs (AMD EPYC).", "r²SCAN+rVV10 elastic constants in VASP, 6 runs (98 to 100 atoms): 526 to 1,227 s each on 16 vCPUs (AMD EPYC, Intel Xeon).", "HSE06 levels in VASP, 4 runs (100 atoms): 89 to 250 s each on 16 vCPUs (AMD EPYC, Intel Xeon).", "r²SCAN optical spectrum in VASP, 4 runs (100 atoms): 347 to 591 s each on 16 vCPUs (AMD EPYC)."]}